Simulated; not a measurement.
{"formula": "YSn4", "space_group": "Imma", "property": "Mössbauer parameters", "of": {"nucleus": "119Sn"}, "method": {"name": "r²SCAN", "program": "dft", "known_error": "In our tests its isomer shifts missed 27 measured ones by 0.12 mm/s on average, and its splittings were typically a quarter off, and too large for tin(II)."}, "notes": ["The parameters are for atoms at rest. Velocities are for the γ ray of 23.87 keV. The splitting has the sign of eQVzz, for the excited level's tabulated quadrupole moment Q of −132 mb (Stone, IAEA, INDC(NDS)-0833, 2021). A site's number counts its element's sites in the structure's order.", "The isomer shift is against CaSnO₃ or SnO₂, from the density at the nucleus by a straight line that is fitted to the measured shifts of 27 sites. How well it ranks similar crystals hasn't been tested.", "Spin–orbit coupling is left out, which can move the gradients at and beside Sn. In our tests it moved some heavy elements' by next to nothing, and Bi's in Bi₂Se₃ by over half.", "The remaining notes are on the crystal's structure and ground state.", "r²SCAN puts grey tin, the reference for Sn, about 0.1 eV per atom too far below white tin, the metal (against the real difference in Mehl et al., arXiv:2010.07168). So a metal's formation energy can be about 0.1 eV too high for each Sn atom, as our fit to measured intermetallics also finds, with a wide scatter. That changes its energy above the hull only where elemental Sn is a competing phase."], "values": {"sites": {"Sn1": {"isomer_shift_mm_per_s": 2.41, "quadrupole_splitting_mm_per_s": -1.55, "Vzz_1e21_V_per_m2": 18.7, "asymmetry": 0.01, "Vzz_axis": "at 43° to its shortest bond (to Sn)"}, "Sn2": {"isomer_shift_mm_per_s": 2.47, "quadrupole_splitting_mm_per_s": 1.42, "Vzz_1e21_V_per_m2": -16.6, "asymmetry": 0.45, "Vzz_axis": "along b (towards a neighbouring Y)"}, "Sn3": {"isomer_shift_mm_per_s": 2.51, "quadrupole_splitting_mm_per_s": -0.82, "Vzz_1e21_V_per_m2": 9.86, "asymmetry": 0.11, "Vzz_axis": "at 55° to its shortest bond (to Sn)"}}, "mean_isomer_shift_mm_per_s": 2.47}, "structure": {"cell": {"a": 4.492, "b": 6.441, "c": 18.457}, "sites": [["Y", "4e", 0, 0.25, 0.4101], ["Sn", "4a", 0, 0, 0], ["Sn", "4e", 0, 0.25, 0.5967], ["Sn", "8h", 0, 0.0096, 0.8079]], "relaxed_in": "r²SCAN", "starting_structure": "a calculated one from the Alexandria database"}, "ground_state": {"method": "r²SCAN", "program": "dft", "energy_above_hull_meV_per_atom": 109, "magnetic_order": "none"}, "notes_on_the_results": {"notes": ["By Löwdin's projections, Sn1's valence shell holds 1.50 s and 2.60 p electrons, of which the p orbital along the axis of Vzz holds 0.72 electrons, and the two across it 0.94 each on average; Sn2's valence shell holds 1.53 s and 2.51 p electrons, of which the p orbital along the axis of Vzz holds 0.97 electrons, and the two across it 0.77 each on average; Sn3's valence shell holds 1.55 s and 2.52 p electrons, of which the p orbital along the axis of Vzz holds 0.75 electrons, and the two across it 0.88 each on average. These counts move charge from anions to cations, so they compare only between sites with like neighbours, and to about 0.03 electron. In our tests such counts followed large changes of a gradient, but not always those of about 10%. In a few test crystals an s electron was worth about +3.6 mm/s of shift, and a p electron −0.4."]}, "run_times": {"this_property": ["r²SCAN single point with electric field gradients, 2 runs (10 atoms): 17 s (768 k-points) and 28 s (1,620 k-points) on 16 vCPUs (AMD EPYC).", "r²SCAN single point (10 atoms, 384 k-points): 44 s on 4 vCPUs (AMD EPYC).", "Together these used 15 vCPU-minutes."]}}